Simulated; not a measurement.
{"formula": "SrY2PtO5", "space_group": "P4/mbm", "property": "lattice thermal conductivity", "of": {"temperature_K": 300}, "method": {"name": "harmonic phonons by finite displacements in r²SCAN", "program": "Our DFT code for the forces and phonopy 4.13 for the interpolation, with our own scripts for the force constants and sums", "known_error": "In our tests of r²SCAN, 11 of 136 crystals with a measured structure had an imaginary mode, and in 7 crystals whose lowest mode was at 20i to 73i cm⁻¹, VASP's lay within 9 cm⁻¹ of it."}, "notes": ["The values leave out spin–orbit coupling.", "The remaining notes are on the crystal's structure and ground state.", "In our tests on compounds of Rh, Ir, Pd, Pt or Au with oxygen or a halogen, the gap in r²SCAN was typically 30 to 50% narrower than HSE06's, which may itself be too wide.", "With spin–orbit coupling a gap in r²SCAN is usually too narrow, so it needn't be nearer the real one than the gap without."], "caution": "Some of these results are doubtful; see the notes after them.", "values": {"conductivity_W_per_m_K": null}, "structure": {"cell": {"a": 6.474, "c": 5.832}, "sites": [["Sr", "2a", 0, 0, 0], ["Y", "4h", 0.1736, 0.6736, 0.5], ["Pt", "2d", 0, 0.5, 0], ["O", "2b", 0, 0, 0.5], ["O", "8k", 0.357, 0.857, 0.2576]], "relaxed_in": "r²SCAN", "starting_structure": "a calculated one from the Alexandria database"}, "ground_state": {"method": "r²SCAN", "program": "our DFT code", "energy_above_hull_meV_per_atom": 52, "magnetic_order": "none"}, "notes_on_the_results": {"notes": ["No conductivity was calculated, since the Boltzmann equation needs every phonon to be real.", "There are imaginary modes at 2 of the 6 wavevectors that were calculated. The lowest calculated mode is 114i cm⁻¹ at Z. It has 100% of its kinetic energy on O. O moves furthest. So the crystal would distort at 0 K, unless zero-point motion prevents it. Heat can make such a structure stable, which harmonic phonons can't show."]}, "run_times": {"this_property": ["Our DFT code, r²SCAN single point (18 atoms, 128 k-points): 15 s on 4 vCPUs (AMD EPYC).", "Our DFT code, r²SCAN single point, 42 runs: from 15 s (18 atoms, 128 k-points) to 96 s (36 atoms, 64 k-points) on 16 vCPUs, summing to 24 min.", "Our DFT code, r²SCAN DFPT permittivity and Born charges with their ground state (18 atoms, 36 k-points, further k-points of its own for the field's response): 12 s on 16 vCPUs (AMD EPYC).", "phonopy, phonon spectrum and thermal properties from given force constants (18 atoms): 2 s on 4 vCPUs (AMD EPYC).", "phonopy, phonon density of states from given force constants (18 atoms): 2 s on 4 vCPUs (AMD EPYC).", "Together these used 6.5 vCPU-hours."]}}